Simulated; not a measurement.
{"formula": "BaCaAl2", "space_group": "Cmcm", "property": "Bader charges", "method": {"name": "r²SCAN, with Bader's analysis of the density", "program": "our DFT code", "known_error": "In our tests on over 100 crystals, our DFT code's and VASP's mean charges of an element differed by 0.01 e in the median, and by about 0.3 e at most, in perchlorates, where our DFT code's match a calculation with all the electrons."}, "notes": ["A Bader charge is not an oxidation state: in a salt it's usually smaller, and in an alloy it also counts how the atoms share the space.", "Our own script averages the atoms' charges, and gives any maximum of the density on a bond between two like atoms of a non-metal or metalloid to those atoms.", "Electrons between the atoms, as in an electride, count as an atom's unless the density has a maximum there."], "structure": {"cell": {"a": 4.507, "b": 17.147, "c": 7.75}, "sites": [["Ba", "4c", 0, 0.101, 0.25], ["Ca", "4c", 0, 0.3655, 0.25], ["Al", "8f", 0, 0.2515, 0.5832]], "relaxed_in": "r²SCAN", "starting_structure": "a calculated one from the Alexandria database"}, "values": {"mean_charges_e": {"Ba": 1.06, "Ca": 0.74, "Al": -0.9}, "mean_basin_volumes_Å3": {"Ba": 40.6, "Ca": 40.4, "Al": 34.3}}, "ground_state": {"method": "r²SCAN", "program": "our DFT code", "energy_above_hull_meV_per_atom": 37, "magnetic_order": "none"}, "run_times": {"this_property": ["Our DFT code, r²SCAN single point with Bader charges (8 atoms, 360 k-points): 25 s on 4 vCPUs (AMD EPYC)."]}}